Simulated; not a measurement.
{"film": "Rh", "face": "Rh(111)", "precursor": "Rh(EtCp)(cod)", "co_reactants": ["O2", "NH3"], "abbreviations": {"EtCpH": "1-ethylcyclopentadiene, C7H10", "EtCp": "ethylcyclopentadienyl, C7H9", "cod": "1,5-cyclooctadiene, C8H12"}, "about": "A calculated cycle of thermal atomic layer deposition (ALD), in growth on one face of the film itself, so it says nothing of nucleation on another material. Its values are calculated, and use a measurement only where they say so. The precursor and the process may never have been tried, and volatility wasn't calculated. * marks an adsorbed species, (g) a gas and (s) a solid. Formulas show which atoms are joined, and no multiple bonds.", "caveat": "In rev-vdW-DF2's tests of this slab with Cl, CO and an adatom, a finer k-mesh than the energies' moved an energy of adsorption by up to 0.01 eV (0.6%), a wider cell (where the site was the same) by 0.04 eV (2.1%), and more held layers by 0.06 eV (3.0%), where the percentages are of those energies' mean size. The clean slab has no moment in rev-vdW-DF2, but r²SCAN+rVV10 has a magnetic state that is 3 meV an atom lower, which isn't used.", "series": ["Thermal ALD on Rh(111) with O2 and then NH3, in which the metal's precursor changes", "Thermal ALD on Rh(111) from Rh(EtCp)(cod), in which the co-reactant changes", "Thermal ALD from Rh(EtCp)(cod) and O2 and then NH3, in which the film or its face changes"], "conditions": "Rh(EtCp)(cod) at 10 Pa for 2 s, then O2 at 100 Pa for 10 s, then NH3 at 100 Pa for 10 s, each followed by 5 s in vacuum.", "method": {"slab": "The slab was cut from the crystal at rev-vdW-DF2's lattice (a = 3.811 Å), and is 6.6 Å thick, with its lowest 50% of atoms held.", "dft": "Plane-wave PAW DFT in our DFT code. Each adsorbed fragment and each step was calculated alone on a slab about 11 to 14 Å wide. Learned potentials proposed poses and paths, and rev-vdW-DF2 gave the structures and the adsorbates' harmonic vibrations. r²SCAN+rVV10, optB88-vdW and RPBE are single points on those. optB88-vdW is close kin to rev-vdW-DF2, so their agreement shows little. RPBE has no dispersion, and can leave a molecule unbound on those structures, which acts as a false barrier to its landing, so its kinetics means little for bulky precursors.", "network": "The steps were listed by rule: the loss of each ligand, the scissions of small fragments, chosen transfers of H and of ligands, and the ways to volatile products. A step outside that list may be faster. A metal complex or silane that any of our cycles doses is taken only in the pose in which it lands, even where a step makes it on the face. Some have a form that is lower by 0.2 to about 2 eV, so such a step can be far too slow. A larger ligand breaks down only by the one or two routes that a rough search with the learned potential PET-MAD found easiest, and takes H in one order. That choice matters: for one Ru precursor, adding other cycles' carbon fragments cut the growth 7 to 600 times, and the precursor's own deposition thousands of times.", "rates": "Harmonic transition-state theory, on the adsorbates' own modes less a saddle's lowest, with those under 50 cm⁻¹ raised to that, and ideal gases with their full entropy. There's no tunnelling, and equivalent paths count once. Diffusion and a molecule's landing in its adsorbed state are assumed to have no barrier. An atom joins or leaves a solid, with no barrier, as a bare adatom. On a flat face a lone one usually lies well above the solid, so the last ligand may leave more easily at a real step or island. A metal atom can also do so with one of the face's O, as at a kink, and in a further run with one halogen. Either can give etching, which may or may not be real. Where DFT's layers of a compound film's own elements, or of Al or Zn, gather into islands, atoms also pass straight between those and the solids, which can speed etching as well as growth, though a step's values are a lone adatom's. Other atoms first have to leave theirs.", "simulation": "Our own mean-field rate equations, with 15 sites a nm² and nothing fitted to measurements, ran from the clean face for up to 100 cycles. Residues can go on building up for thousands, so even a growth that isn't marked as still changing may later fall, or stop. By-products never return, one with a metal, Si or B but no C or H leaves no faster than its vapour pressure in that functional allows (where it isn't also a reactant, and the calculated solids and 100 Pa of O2 can make it up; RPBE's is often many powers of ten above the others', and can give false etching), and the face keeps its structure. In a cycle, residues stay on top and block the face, and a solid that their chemical potentials favour is only noted. The precursor was also run by itself, on the steps that all its cycles on this face share, and once more with its metal's carbides, nitrides, oxides and phosphides free to grow and one atomic layer of the film within reach. Any carbon of its own can also become graphite, with no barrier, in a third such run, and in no other. In those three its own O, and its N except on a nitride, are crowded as its other fragments are. No other solid has a surface of its own, so the model can miss the growth of an oxide that ends a real window. The cycles ended sooner only where they repeated exactly, or were very slow to integrate. Any others are marked as still changing if their deposit varied by over 5% plus 0.005 atoms a nm² in the last 30, unless they swing. A swing's mean can depend on the time steps. Bare foreign adatoms that are under 1e-20 a site name no solid, unless the face also holds islands of them, or bare carbon chains.", "crowding": "A fragment's binding weakens as in DFT's layers of it, or of one with the same two or more atoms other than H, and steeply beyond the densest, which a small cell can make too sharp for a large ligand. Any other, and NH3, is raised by the layer's spreading pressure times its van der Waals footprint, and if it's volatile by at most its binding. Any attraction in DFT's layers is left out, unless single atoms gather into islands. A gas with a calculated vapour pressure counts as volatile above 1e-4 Pa, a sharp switch that can itself start or stop the growth. Only this cycle's own layers lend their curves, so another cycle on this face may crowd the same fragment differently. A molecule that may lie on top of the layer takes almost no room, so one that evaporates slowly can pile up past a layer. A metal complex's saddle is raised as its reactants are, and any other by the mean of its two sides. There are no hydrogen bonds between unlike species, so NH3 and H2O are hindered too much. In 5678 of our rev-vdW-DF2 calculations of a fragment or a saddle in a layer of another, made after this rule was chosen, the mean rise was 0.52 eV, and 0.80 eV by this rule, whose mean error was 0.50 eV (77% of the rises' mean size). 40% of those layers were of O, CO, Cl or F, and 75% on pure metals. A full layer can jam, since a step's products need their whole size in it, which can give a false lack of growth. Growth can be very sensitive to those sizes: making one residue 7% smaller cut one cycle's a hundredfold, and giving fragments that differ only in H their own sizes, in place of one, moved some onsets by over 200 K, in several functionals alike. The model also assumes that H crowds only H, that bare metal atoms crowd only each other, that a co-reactant's own O, N, halogen, Si, B, Al or Zn species crowd only each other (but for O beside a halide or oxide precursor), and that all the rest crowd each other. In DFT's layers those groups do crowd each other. The assumption stands in for a real layer's defects and for reactions on top of it, so the groups' amounts can add up to more than a real face holds. One further run has a single group. Where a layer was calculated in two cells, and its lone fragment binds more strongly in the wider one than in the narrower, that gain is left out, as is any smaller repulsion."}, "checks_against_measurements": ["This model missed our pass mark against published processes (70% of each outcome right, and temperatures within 50 K, better than guessing their median and 75% in order). So did an earlier version, whose cases guided its changes. It ran at its own doses, on flat faces, and is fitted to no case, but wasn't built blind to any. Growth counted, self-limited or not, at any temperature that the paper tried, unless one foreign solid stayed favoured. The figures are rev-vdW-DF2's. Its new cases are too few for a pass. Of 6 processes that grew the metal, it grew it in 3, but all of those are just old cases with one more dose. In 6 that grew an oxide or a nitride, it grew no metal, but nothing else either. For 7 precursors, its temperatures of decomposition were a mean 219 K from the published ones (42% of the absolute temperature; +162 K with its sign), or 120 K (23%; +40 K) if their carbon can become graphite, against 85 K for guessing their median. Many of the published ones are only upper bounds, and one is disputed. On the old cases, which are no test of the changes, it grew the metal in 19 of the 24 that did (RPBE in 4, and rev-vdW-DF2 in 2 if every adsorbate crowds every other), and wrongly in 3 of the 11 that didn't. It was off by 78 K (16%; +58 K) in 18 lowest reported temperatures of growth, against 47 K for guessing, and by 267 K (50%; +255 K) in 8 of decomposition, or 126 K (24%; +37 K) with graphite, against 86 K. Temperatures outside 50 to 650 °C count as those ends, and without graphite 9 of the 15 precursors didn't decompose below 650 °C. Most of the processes that grew the metal burn the ligands of Ru, Rh or Ir, and none confirms the model's growth from a chloride, or of a silicide or an aluminide.", "Against the tabulated enthalpies of 26 whole reactions of 12 precursors (halides, carbonyls and RuO₄), for each molecule of precursor, the mean absolute error was 1.57 eV (47% of the mean size) in rev-vdW-DF2, 1.59 (47%) in r²SCAN+rVV10, 1.94 (57%) in optB88-vdW and 1.76 (52%) in RPBE. Every one was too far uphill in every method, so the methods' spread doesn't show this error. VASP repeated three of them in all but RPBE, and was a further 0.05 to 0.36 eV uphill (2% to 13% of the error). In rev-vdW-DF2, 93 differences between them of over 0.3 eV (5.1 on average) were 15% off, and 95% had the right sign. So rev-vdW-DF2 missed our pass mark (0.5 eV and 15%). For 3 that burn two precursors' ligands, the mean absolute error was 5.53 eV (8.9% of the mean size) in rev-vdW-DF2, 4.46 (7.1%) in r²SCAN+rVV10, 5.67 (9.1%) in optB88-vdW and 4.88 (7.8%) in RPBE. So rev-vdW-DF2 missed our pass mark (the same).", "Against 15 barriers of small molecules on Ru, Rh, Ir and NiAl, derived from measurements (three are those of functionals that match molecular beams, one of them RPBE), the mean absolute error was 0.41 eV (46% of the mean size) in rev-vdW-DF2, 0.50 (55%) in r²SCAN+rVV10, 0.35 (39%) in optB88-vdW and 0.16 (18%) in RPBE. On average rev-vdW-DF2 put the 7 from the gas 0.56 eV (77%) too low, the 5 splittings on the surface 0.29 eV (31%) too low and the 3 recombinations 0.28 eV (22%) too high. In rev-vdW-DF2, 29 differences between them of over 0.2 eV (0.87 on average) were 58% off, and 86% had the right sign. So rev-vdW-DF2 missed our pass mark (0.2 eV and 25%, with differences under 50% off and 85% right in sign). RPBE met it. Trends between faces are barely tested. No measured case had a halogen, a precursor or a large ligand, or was on Mo or a silicide.", "Against 9 binding energies of H, O and small molecules on Ru, Rh and Ir, derived from measurements, the mean absolute error was 0.33 eV (29% of the mean size) in rev-vdW-DF2, 0.49 (43%) in r²SCAN+rVV10, 0.33 (29%) in optB88-vdW and 0.29 (25%) in RPBE. In rev-vdW-DF2, all of them were too strong. RPBE's error is mostly that of NH₃ and two alkanes, which it binds too weakly or not at all. In rev-vdW-DF2, 7 differences between them of over 0.2 eV (0.61 on average) were 25% off, and 100% had the right sign. So rev-vdW-DF2 missed our pass mark (0.2 eV and 25%, with differences under 50% off and 85% right in sign). Trends between faces are barely tested. No measured case had a halogen, a precursor or a large ligand, or was on Mo or a compound."], "this_network": {"fragments": 140, "steps": {"with a saddle": 241, "with an estimated top": 6, "left out for want of a value": 2}, "layers": 18, "left_out": ["Rh(EtCp)(cod)* + O* → Rh(EtCp)* + cyclo[CH(O)CH2CH2CHCHCH2CH2CH]*", "CH2* + O* → CH* + OH*"]}, "how_steps_are_given": "Each functional's list is the reaction energy and the barrier (electronic, in eV), and log10 of the rate constant per second at 200, 300 and 400 °C. All are for the bare face, and count from reactants that lie apart, so crowding changes them. A rate is the constant times each reactant's coverage, and a landing's is for one site at its dose's pressure. The bonds and the prefactor are rev-vdW-DF2's, and the prefactor goes with the electronic barrier at 300 °C. The lists of fastest steps rank only scissions, chosen transfers and desorption, and not additions or most other reverse steps, which may be faster.", "cycle": {"simulation": "rev-vdW-DF2's at 300 °C", "outcome": "self-limited growth", "its last cycle's balance for each Rh atom, to two figures, without traces but with side reactions, which an endless supply of gas can make huge": "Rh(EtCp)(cod)(g) + 18 O2(g) → Rh(s) + 15 CO2(g) + 0.44 CO(g) + 3.9 H2(g) + 6.6 H2O(g)", "route": "One closed route along that cycle's net flows, for one unit of Rh. Others run beside it, so its net reaction needn't be the balance. On balance this route takes up no NH3.", "net": {"reaction": "Rh(EtCp)(cod)(g) + 81/4 O2(g) → Rh(s) + 15 CO2(g) + 21/2 H2O(g)", "electronic energy, and free energy at 200, 300 and 400 °C with each gas at 1 bar, in eV": {"rev-vdW-DF2": [-83.48, -85.79, -86.37, -86.95], "r²SCAN+rVV10": [-82.59, -84.91, -85.48, -86.07], "optB88-vdW": [-83.5, -85.81, -86.39, -86.97], "RPBE": [-82.68, -84.99, -85.57, -86.15]}, "agreement": "The functionals agree on the sign at 300 °C, where they differ by up to 0.91 eV, or 1% of its mean size.", "by_other_methods": {"about": "Enthalpy at 298 K, partly from measurement. The gases and the solid's free atoms are in each method, in Gaussians, with rev-vdW-DF2's vibrations. The atoms condense by their elements' measured enthalpies of sublimation (CRC Handbook, 2000), and a compound forms from its elements in rev-vdW-DF2. It has no spin–orbit coupling, whose lowering of a heavy atom would put deposition further downhill. No rate or simulation uses it. Against the tabulated enthalpies of 12 reductions of gaseous halides and oxides by H₂, the mean absolute error was 0.46 eV (20% of the mean size) in ωB97M-V, 0.55 (23%) in ωB97M(2) and 0.35 (15%) in CCSD(T). So ωB97M-V missed our pass mark (0.5 eV and 15%). On the 26 reactions by which the slabs' methods were checked, the mean absolute error was 0.72 eV (21% of the mean size) in ωB97M-V, 0.85 (25%) in ωB97M(2) and 0.32 (9.4%) in CCSD(T). On the 3 that burn ligands, the mean absolute error was 1.68 eV (2.7% of the mean size) in ωB97M-V, 1.68 (2.7%) in ωB97M(2) and 0.32 (2.1%) in CCSD(T) (on the 1 that gave a value). No scored case had Rh or Ir.", "enthalpy_at_25_°C_eV": {"CCSD(T)": -88.54, "ωB97M-V": -87.37, "ωB97M(2)": -87.08}}}, "doses": [{"dose": "Rh(EtCp)(cod)", "sum": "Rh(EtCp)(cod)(g) + 13/2 O* → Rh(s) + CCHCHCHCCHC* + 2 CCHCHC* + 13/2 H2O(g)", "steps": [{"step": "Rh(EtCp)(cod)(g) → Rh(EtCp)(cod)*", "rev-vdW-DF2": [-1.56, 0.0, 3.7, 3.6, 3.6], "r²SCAN+rVV10": [-1.96, 0.0, 3.7, 3.6, 3.6], "optB88-vdW": [-1.63, 0.0, 3.7, 3.6, 3.6], "RPBE": [0.37, 0.37, -5.2, -4.4, -3.8]}, {"step": "Rh(EtCp)(cod)* → Rh(cyclo[C(CHCH3)CHCHCHCH])(cod)* + H*", "rev-vdW-DF2": [-1.87, 0.33, 10.4, 10.8, 11.1], "r²SCAN+rVV10": [-2.1, 0.25, 11.3, 11.5, 11.7], "optB88-vdW": [-1.77, 0.48, 8.8, 9.5, 10.0], "RPBE": [-0.56, 0.69, 6.6, 7.6, 8.4], "bonds_at_the_saddle": "C–H 1.43 Å", "log10_prefactor": 13.7}, {"step": "Rh(cyclo[C(CHCH3)CHCHCHCH])(cod)* → Rh(cod)* + cyclo[C(CHCH3)CHCHCHCH]*", "rev-vdW-DF2": [-0.7, 0.05, 12.8, 12.9, 12.9], "r²SCAN+rVV10": [-0.78, 0.04, 12.9, 13.0, 13.0], "optB88-vdW": [-0.7, 0.05, 12.8, 12.9, 13.0], "RPBE": [-1.11, 0.03, 13.0, 13.1, 13.1], "bonds_at_the_saddle": "Rh–C 2.34 Å", "log10_prefactor": 13.3}, {"step": "Rh(cod)* → Rh(cyclo[CH2CH2CHCHCH2CHCHCH])* + H*", "rev-vdW-DF2": [0.12, 0.98, 3.3, 4.9, 6.0], "r²SCAN+rVV10": [0.09, 0.9, 4.1, 5.5, 6.6], "optB88-vdW": [0.18, 1.06, 2.4, 4.2, 5.4], "RPBE": [0.2, 1.36, -0.8, 1.5, 3.2], "bonds_at_the_saddle": "C–H 1.18 Å", "log10_prefactor": 13.5}, {"step": "Rh(cyclo[CH2CH2CHCHCH2CHCHCH])* → Rh* + cyclo[CH2CH2CHCHCH2CHCHCH]*", "note": "Its top is the highest of several saddles.", "rev-vdW-DF2": [0.19, 1.14, 1.4, 3.3, 4.5], "r²SCAN+rVV10": [-0.02, 1.01, 2.8, 4.4, 5.5], "optB88-vdW": [0.3, 1.21, 0.6, 2.6, 4.0], "RPBE": [1.02, 1.96, -7.3, -4.0, -1.6], "bonds_at_the_saddle": "Rh–C 2.02 Å", "log10_prefactor": 13.3}, {"step": "cyclo[CH2CH2CHCHCH2CHCHCH]* → cyclo[CH2CHCHCHCH2CHCHCH]* + H*", "rev-vdW-DF2": [-0.43, 0.4, 9.9, 10.5, 10.9], "r²SCAN+rVV10": [-0.5, 0.38, 10.1, 10.6, 11.0], "optB88-vdW": [-0.34, 0.5, 8.9, 9.6, 10.2], "RPBE": [-0.25, 0.55, 8.4, 9.2, 9.8], "bonds_at_the_saddle": "C–H 1.48 Å", "log10_prefactor": 14.0}, {"step": "cyclo[CH2CHCHCHCH2CHCHCH]* → cyclo[CCHCH2CHCHCHCH2CH]* + H*", "rev-vdW-DF2": [0.06, 0.55, 8.6, 9.4, 10.0], "r²SCAN+rVV10": [0.03, 0.55, 8.5, 9.3, 9.9], "optB88-vdW": [0.13, 0.62, 7.8, 8.7, 9.4], "RPBE": [0.11, 0.61, 7.9, 8.8, 9.5], "bonds_at_the_saddle": "C–H 1.62 Å", "log10_prefactor": 14.2}, {"step": "cyclo[CCHCH2CHCHCHCH2CH]* → cyclo[CCCH2CHCHCHCH2CH]* + H*", "rev-vdW-DF2": [-0.12, 0.45, 9.4, 10.1, 10.5], "r²SCAN+rVV10": [-0.14, 0.46, 9.3, 10.0, 10.4], "optB88-vdW": [-0.06, 0.51, 8.8, 9.5, 10.1], "RPBE": [-0.08, 0.5, 8.9, 9.6, 10.1], "bonds_at_the_saddle": "C–H 1.57 Å", "log10_prefactor": 14.0}, {"step": "cyclo[CCCH2CHCHCHCH2CH]* → cyclo[CCCH2CHCHCCH2CH]* + H*", "rev-vdW-DF2": [-0.08, 0.58, 8.2, 9.0, 9.6], "r²SCAN+rVV10": [-0.11, 0.59, 8.0, 8.9, 9.5], "optB88-vdW": [0.08, 0.73, 6.6, 7.7, 8.5], "RPBE": [0.13, 0.79, 6.0, 7.2, 8.1], "bonds_at_the_saddle": "C–H 1.52 Å", "log10_prefactor": 14.1}, {"step": "cyclo[CCCH2CHCHCCH2CH]* → cyclo[CCCH2CHCHCCHCH]* + H*", "rev-vdW-DF2": [-0.29, 0.53, 9.0, 9.7, 10.3], "r²SCAN+rVV10": [-0.36, 0.49, 9.4, 10.1, 10.6], "optB88-vdW": [-0.18, 0.66, 7.6, 8.6, 9.3], "RPBE": [-0.19, 0.64, 7.9, 8.8, 9.5], "bonds_at_the_saddle": "C–H 1.49 Å", "log10_prefactor": 14.4}, {"step": "cyclo[CCCH2CHCHCCHCH]* → cyclo[CCCHCHCCHCHCH]* + H*", "rev-vdW-DF2": [-0.32, 0.69, 7.0, 8.1, 8.8], "r²SCAN+rVV10": [-0.42, 0.64, 7.4, 8.4, 9.2], "optB88-vdW": [-0.28, 0.76, 6.1, 7.4, 8.3], "RPBE": [-0.28, 0.75, 6.2, 7.5, 8.3], "bonds_at_the_saddle": "C–H 1.48 Å", "log10_prefactor": 14.1}, {"step": "cyclo[CCCHCHCCHCHCH]* → CCHCHCHCCHCHC*", "rev-vdW-DF2": [-0.56, 0.98, 3.1, 4.8, 6.1], "r²SCAN+rVV10": [-0.74, 0.96, 3.2, 4.9, 6.2], "optB88-vdW": [-0.52, 1.02, 2.5, 4.4, 5.7], "RPBE": [-0.53, 1.0, 2.8, 4.6, 5.9], "bonds_at_the_saddle": "C–C 1.95 Å", "log10_prefactor": 13.4}, {"step": "cyclo[C(CHCH3)CHCHCHCH]* → cyclo[C(CHCH2)CHCHCHCH]* + H*", "rev-vdW-DF2": [-0.15, 0.6, 7.4, 8.3, 9.0], "r²SCAN+rVV10": [-0.24, 0.57, 7.7, 8.6, 9.2], "optB88-vdW": [-0.04, 0.71, 6.2, 7.4, 8.2], "RPBE": [0.04, 0.75, 5.9, 7.1, 7.9], "bonds_at_the_saddle": "C–H 1.34 Å", "log10_prefactor": 13.6}, {"step": "cyclo[C(CHCH2)CHCHCHCH]* → cyclo[C(CHCH)CHCHCHCH]* + H*", "rev-vdW-DF2": [0.0, 0.54, 8.7, 9.5, 10.0], "r²SCAN+rVV10": [-0.07, 0.51, 9.0, 9.7, 10.2], "optB88-vdW": [0.11, 0.64, 7.6, 8.5, 9.2], "RPBE": [0.12, 0.66, 7.4, 8.4, 9.1], "bonds_at_the_saddle": "C–H 1.61 Å", "log10_prefactor": 14.2}, {"step": "cyclo[C(CHCH)CHCHCHCH]* → cyclo[C(CHC)CHCHCHCH]* + H*", "rev-vdW-DF2": [0.0, 0.55, 8.5, 9.3, 9.9], "r²SCAN+rVV10": [-0.05, 0.56, 8.4, 9.3, 9.9], "optB88-vdW": [0.05, 0.62, 7.8, 8.8, 9.4], "RPBE": [0.02, 0.59, 8.0, 9.0, 9.6], "bonds_at_the_saddle": "C–H 1.59 Å", "log10_prefactor": 14.2}, {"step": "CCHCHCHCCHCHC* → CHCHCHC* + CCHCHC*", "rev-vdW-DF2": [0.26, 1.37, -0.4, 2.1, 3.9], "r²SCAN+rVV10": [0.2, 1.45, -1.3, 1.3, 3.2], "optB88-vdW": [0.35, 1.34, -0.1, 2.3, 4.1], "RPBE": [0.24, 1.23, 1.1, 3.3, 4.9], "bonds_at_the_saddle": "C–C 1.98 Å", "log10_prefactor": 14.1}, {"step": "cyclo[C(CHC)CHCHCHCH]* → CHCHCHCHCCHC*", "rev-vdW-DF2": [0.27, 1.13, 1.5, 3.5, 4.9], "r²SCAN+rVV10": [0.23, 1.18, 0.9, 3.1, 4.5], "optB88-vdW": [0.34, 1.2, 0.8, 2.9, 4.4], "RPBE": [0.34, 1.2, 0.7, 2.9, 4.4], "bonds_at_the_saddle": "C–C 1.96 Å", "log10_prefactor": 13.5}, {"step": "CHCHCHCHCCHC* → CCHCHCHCCHC* + H*", "rev-vdW-DF2": [-0.17, 0.43, 9.6, 10.3, 10.7], "r²SCAN+rVV10": [-0.29, 0.35, 10.4, 10.9, 11.3], "optB88-vdW": [-0.1, 0.51, 8.8, 9.6, 10.2], "RPBE": [-0.12, 0.49, 9.0, 9.7, 10.3], "bonds_at_the_saddle": "C–H 1.55 Å", "log10_prefactor": 14.0}, {"step": "CHCHCHC* → CCHCHC* + H*", "rev-vdW-DF2": [-0.25, 0.33, 10.8, 11.2, 11.5], "r²SCAN+rVV10": [-0.31, 0.3, 11.0, 11.4, 11.7], "optB88-vdW": [-0.21, 0.38, 10.2, 10.7, 11.1], "RPBE": [-0.23, 0.36, 10.4, 10.9, 11.3], "bonds_at_the_saddle": "C–H 1.57 Å", "log10_prefactor": 14.1}, {"step": "Rh* → Rh(s)", "reaction_energy_eV": {"rev-vdW-DF2": -1.55, "r²SCAN+rVV10": -1.62, "optB88-vdW": -1.47, "RPBE": -1.36}}, {"step": "H* + O* → OH*", "times": "13", "rev-vdW-DF2": [0.29, 1.29, 0.6, 2.9, 4.5], "r²SCAN+rVV10": [0.29, 1.4, -0.6, 1.9, 3.7], "optB88-vdW": [0.25, 1.3, 0.4, 2.8, 4.4], "RPBE": [0.3, 1.27, 0.8, 3.1, 4.7], "bonds_at_the_saddle": "O–H 1.36 Å", "log10_prefactor": 14.2}, {"step": "2 OH* → H2O* + O*", "times": "13/2", "rev-vdW-DF2": [-0.26, 0.11, 12.1, 12.2, 12.2], "r²SCAN+rVV10": [-0.11, 0.26, 10.5, 10.9, 11.1], "optB88-vdW": [-0.26, 0.11, 12.1, 12.2, 12.2], "RPBE": [-0.53, 0.0, 13.0, 13.1, 13.1], "bonds_at_the_saddle": "O–H 1.32 Å, H–O 1.14 Å", "log10_prefactor": 13.2}, {"step": "H2O* → H2O(g)", "times": "13/2", "rev-vdW-DF2": [0.5, 0.5, 10.1, 10.8, 11.3], "r²SCAN+rVV10": [0.64, 0.64, 8.6, 9.6, 10.2], "optB88-vdW": [0.51, 0.51, 10.0, 10.7, 11.2], "RPBE": [0.08, 0.08, 13.0, 13.1, 13.1], "log10_prefactor": 15.2}]}, {"dose": "O2", "sum": "CCHCHCHCCHC* + 2 CCHCHC* + 81/4 O2(g) → 15 CO2(g) + 4 H2O(g) + 13/2 O*", "steps": [{"step": "O2(g) → O2*", "times": "81/4", "rev-vdW-DF2": [-1.7, 0.0, 5.2, 5.1, 5.1], "r²SCAN+rVV10": [-1.71, 0.0, 5.2, 5.1, 5.1], "optB88-vdW": [-1.73, 0.0, 5.2, 5.1, 5.1], "RPBE": [-0.92, 0.0, 5.2, 5.1, 5.1]}, {"step": "O2* → 2 O*", "times": "81/4", "rev-vdW-DF2": [-2.72, 0.09, 12.3, 12.4, 12.5], "r²SCAN+rVV10": [-2.93, 0.15, 11.6, 11.9, 12.0], "optB88-vdW": [-2.72, 0.08, 12.4, 12.5, 12.6], "RPBE": [-2.58, 0.11, 12.0, 12.2, 12.3], "bonds_at_the_saddle": "O–O 1.65 Å", "log10_prefactor": 13.2}, {"step": "CCHCHCHCCHC* + O* → CCHCCHCHCHCO*", "rev-vdW-DF2": [0.11, 1.67, -4.5, -1.4, 0.7], "r²SCAN+rVV10": [0.18, 1.84, -6.3, -2.9, -0.5], "optB88-vdW": [0.1, 1.68, -4.6, -1.5, 0.7], "RPBE": [0.03, 1.68, -4.6, -1.5, 0.7], "bonds_at_the_saddle": "C–O 1.91 Å", "log10_prefactor": 13.3}, {"step": "CCHCCHCHCHCO* → CHCHCHCCHC* + CO*", "rev-vdW-DF2": [-0.47, 0.75, 6.4, 7.8, 8.7], "r²SCAN+rVV10": [-0.46, 0.83, 5.6, 7.0, 8.1], "optB88-vdW": [-0.41, 0.74, 6.6, 7.9, 8.8], "RPBE": [-0.6, 0.54, 8.6, 9.6, 10.2], "bonds_at_the_saddle": "C–C 1.81 Å", "log10_prefactor": 14.3}, {"step": "CHCHCHCCHC* → CCHCHCCHC* + H*", "rev-vdW-DF2": [-0.27, 0.34, 10.7, 11.1, 11.5], "r²SCAN+rVV10": [-0.34, 0.31, 10.9, 11.4, 11.7], "optB88-vdW": [-0.22, 0.39, 10.1, 10.6, 11.0], "RPBE": [-0.24, 0.37, 10.3, 10.8, 11.2], "bonds_at_the_saddle": "C–H 1.56 Å", "log10_prefactor": 14.1}, {"step": "CCHCHCCHC* + O* → CCHCHC(O)CHC*", "rev-vdW-DF2": [0.36, 1.25, 0.0, 2.3, 4.0], "r²SCAN+rVV10": [0.38, 1.45, -2.2, 0.5, 2.4], "optB88-vdW": [0.33, 1.14, 1.1, 3.2, 4.8], "RPBE": [0.3, 1.11, 1.4, 3.5, 4.9], "bonds_at_the_saddle": "C–O 2.02 Å", "log10_prefactor": 13.2}, {"step": "CCHCHC(O)CHC* → CCHCO* + CHCHC*", "rev-vdW-DF2": [0.11, 0.86, 4.7, 6.3, 7.4], "r²SCAN+rVV10": [0.06, 0.98, 3.4, 5.2, 6.5], "optB88-vdW": [0.14, 0.84, 5.0, 6.5, 7.6], "RPBE": [0.04, 0.66, 6.9, 8.1, 8.9], "bonds_at_the_saddle": "C–C 1.93 Å", "log10_prefactor": 13.9}, {"step": "CCHCO* → CHC* + CO*", "rev-vdW-DF2": [-0.61, 0.63, 8.0, 9.1, 9.9], "r²SCAN+rVV10": [-0.65, 0.71, 7.1, 8.4, 9.3], "optB88-vdW": [-0.57, 0.55, 8.8, 9.8, 10.5], "RPBE": [-0.71, 0.41, 10.3, 11.0, 11.6], "bonds_at_the_saddle": "C–C 2.02 Å", "log10_prefactor": 14.7}, {"step": "CCHCHC* + O* → CCHCHCO*", "times": "2", "rev-vdW-DF2": [0.0, 1.73, -4.7, -1.5, 0.8], "r²SCAN+rVV10": [0.07, 1.94, -6.9, -3.3, -0.8], "optB88-vdW": [-0.02, 1.65, -3.8, -0.8, 1.4], "RPBE": [-0.1, 1.61, -3.4, -0.4, 1.7], "bonds_at_the_saddle": "C–O 1.89 Å", "log10_prefactor": 13.8}, {"step": "CCHCHCO* → CHCHC* + CO*", "times": "2", "rev-vdW-DF2": [-0.43, 0.87, 4.9, 6.5, 7.6], "r²SCAN+rVV10": [-0.47, 0.92, 4.3, 6.0, 7.2], "optB88-vdW": [-0.42, 0.87, 4.9, 6.5, 7.6], "RPBE": [-0.56, 0.68, 6.9, 8.1, 9.0], "bonds_at_the_saddle": "C–C 1.80 Å", "log10_prefactor": 14.1}, {"step": "CHCHC* → CCHC* + H*", "times": "3", "rev-vdW-DF2": [0.23, 0.75, 6.4, 7.6, 8.4], "r²SCAN+rVV10": [0.19, 0.75, 6.4, 7.6, 8.4], "optB88-vdW": [0.32, 0.84, 5.5, 6.8, 7.8], "RPBE": [0.29, 0.81, 5.8, 7.1, 8.0], "bonds_at_the_saddle": "C–H 1.63 Å", "log10_prefactor": 14.2}, {"step": "CCHC* → CHC* + C*", "times": "3", "rev-vdW-DF2": [-0.02, 1.13, 2.1, 4.2, 5.6], "r²SCAN+rVV10": [-0.18, 1.13, 2.2, 4.2, 5.6], "optB88-vdW": [0.04, 1.13, 2.2, 4.2, 5.6], "RPBE": [0.07, 1.18, 1.6, 3.7, 5.2], "bonds_at_the_saddle": "C–C 2.15 Å", "log10_prefactor": 14.1}, {"step": "CHC* → CH* + C*", "times": "4", "rev-vdW-DF2": [-0.45, 0.87, 3.6, 5.2, 6.3], "r²SCAN+rVV10": [-0.57, 0.85, 3.9, 5.4, 6.5], "optB88-vdW": [-0.45, 0.86, 3.7, 5.2, 6.3], "RPBE": [-0.42, 0.87, 3.6, 5.1, 6.3], "bonds_at_the_saddle": "C–C 2.29 Å", "log10_prefactor": 12.8}, {"step": "CH* + O* → HCO*", "times": "4", "rev-vdW-DF2": [0.4, 1.68, -4.6, -1.5, 0.7], "r²SCAN+rVV10": [0.52, 1.84, -6.3, -2.9, -0.4], "optB88-vdW": [0.36, 1.69, -4.6, -1.5, 0.7], "RPBE": [0.28, 1.66, -4.4, -1.3, 0.9], "bonds_at_the_saddle": "C–O 1.81 Å", "log10_prefactor": 13.3}, {"step": "HCO* → CO* + H*", "times": "4", "rev-vdW-DF2": [-1.08, 0.34, 10.3, 10.8, 11.2], "r²SCAN+rVV10": [-1.15, 0.31, 10.7, 11.2, 11.5], "optB88-vdW": [-1.01, 0.39, 9.8, 10.4, 10.9], "RPBE": [-1.15, 0.35, 10.2, 10.8, 11.2], "bonds_at_the_saddle": "C–H 1.19 Å", "log10_prefactor": 13.9}, {"step": "C* + O* → CO*", "times": "7", "rev-vdW-DF2": [-0.96, 1.84, -6.1, -2.7, -0.3], "r²SCAN+rVV10": [-0.79, 2.03, -8.2, -4.4, -1.8], "optB88-vdW": [-1.0, 1.84, -6.1, -2.7, -0.3], "RPBE": [-1.24, 1.8, -5.7, -2.4, 0.0], "bonds_at_the_saddle": "C–O 1.86 Å", "log10_prefactor": 13.5}, {"step": "CO* + O* → CO2*", "times": "15", "rev-vdW-DF2": [0.95, 1.43, -2.1, 0.6, 2.5], "r²SCAN+rVV10": [1.12, 1.54, -3.2, -0.3, 1.7], "optB88-vdW": [0.86, 1.39, -1.6, 1.0, 2.9], "RPBE": [0.38, 1.36, -1.2, 1.3, 3.1], "bonds_at_the_saddle": "O–C 1.78 Å", "log10_prefactor": 13.2}, {"step": "CO2* → CO2(g)", "times": "15", "rev-vdW-DF2": [0.17, 0.17, 12.3, 12.4, 12.5], "r²SCAN+rVV10": [0.27, 0.27, 11.3, 11.6, 11.8], "optB88-vdW": [0.23, 0.23, 11.7, 11.9, 12.1], "RPBE": [-0.11, 0.0, 13.0, 13.1, 13.1], "log10_prefactor": 14.0}, {"step": "H* + O* → OH*", "times": "8", "values": "as above"}, {"step": "2 OH* → H2O* + O*", "times": "4", "values": "as above"}, {"step": "H2O* → H2O(g)", "times": "4", "values": "as above"}]}]}, "competing_reactions": {"fastest_steps_of_each_reactant_and_ligand": {"Rh(EtCp)(cod)*": [{"step": "Rh(EtCp)(cod)* → Rh(cyclo[C(CHCH3)CHCHCHCH])(cod)* + H*", "values": "as above"}, {"step": "Rh(EtCp)(cod)* → Rh(cyclo[CH2CH2CHCHCH2CHCHCH])(EtCp)* + H*", "rev-vdW-DF2": [-1.77, 0.65, 7.1, 8.1, 8.8], "r²SCAN+rVV10": [-2.12, 0.65, 7.1, 8.1, 8.8], "optB88-vdW": [-1.59, 0.65, 7.0, 8.0, 8.7], "RPBE": [-0.25, 0.82, 5.3, 6.6, 7.5], "bonds_at_the_saddle": "C–H 1.57 Å", "log10_prefactor": 13.8}, {"step": "Rh(EtCp)(cod)* → Rh(cod)* + (EtCp)*", "note": "Its top isn't a converged saddle, but is held where a learned potential's was.", "rev-vdW-DF2": [-2.12, 0.65, 5.8, 6.9, 7.8], "r²SCAN+rVV10": [-2.32, 0.65, 5.7, 6.9, 7.7], "optB88-vdW": [-2.09, 0.7, 5.2, 6.5, 7.4], "RPBE": [-1.4, 0.75, 4.7, 6.0, 7.0], "log10_prefactor": 12.6}, {"step": "Rh(EtCp)(cod)* → Rh(EtCp)(cod)(g)", "rev-vdW-DF2": [1.56, 1.56, 1.2, 4.0, 6.0], "r²SCAN+rVV10": [1.96, 1.96, -3.0, 0.5, 3.0], "optB88-vdW": [1.63, 1.63, 0.5, 3.5, 5.5], "RPBE": [-0.37, 0.0, 13.0, 13.1, 13.1], "log10_prefactor": 17.8}], "O2*": [{"step": "O2* → 2 O*", "values": "as above"}, {"step": "O2* → O2(g)", "rev-vdW-DF2": [1.7, 1.7, -1.0, 2.1, 4.2], "r²SCAN+rVV10": [1.71, 1.71, -1.1, 2.0, 4.1], "optB88-vdW": [1.73, 1.73, -1.3, 1.8, 3.9], "RPBE": [0.92, 0.92, 7.3, 8.9, 10.0], "log10_prefactor": 17.0}], "NH3*": [{"step": "NH3* → NH3(g)", "rev-vdW-DF2": [1.14, 1.14, 4.3, 6.2, 7.5], "r²SCAN+rVV10": [1.26, 1.26, 3.0, 5.1, 6.5], "optB88-vdW": [1.13, 1.13, 4.4, 6.2, 7.5], "RPBE": [0.59, 0.59, 10.1, 11.0, 11.6], "log10_prefactor": 16.2}, {"step": "NH3* + O* → NH2* + OH*", "rev-vdW-DF2": [0.42, 1.04, 2.2, 4.0, 5.2], "r²SCAN+rVV10": [0.34, 1.04, 2.1, 3.9, 5.2], "optB88-vdW": [0.44, 1.03, 2.2, 4.0, 5.3], "RPBE": [0.59, 1.06, 1.9, 3.7, 5.0], "bonds_at_the_saddle": "N–H 2.11 Å, H–O 0.99 Å", "log10_prefactor": 13.1}, {"step": "NH3* + NH* → 2 NH2*", "rev-vdW-DF2": [0.42, 1.15, 1.4, 3.3, 4.6], "r²SCAN+rVV10": [0.39, 1.19, 1.0, 2.9, 4.3], "optB88-vdW": [0.41, 1.15, 1.4, 3.3, 4.6], "RPBE": [0.48, 1.18, 1.1, 3.1, 4.4], "bonds_at_the_saddle": "N–H 1.21 Å, H–N 1.38 Å", "log10_prefactor": 13.4}, {"step": "NH3* → NH2* + H*", "rev-vdW-DF2": [0.13, 1.37, -0.7, 1.6, 3.2], "r²SCAN+rVV10": [0.05, 1.38, -0.8, 1.5, 3.1], "optB88-vdW": [0.19, 1.42, -1.3, 1.1, 2.7], "RPBE": [0.29, 1.52, -2.3, 0.2, 2.0], "bonds_at_the_saddle": "N–H 1.43 Å", "log10_prefactor": 13.6}], "(EtCp)*": [{"step": "(EtCp)* → cyclo[C(CHCH3)CHCHCHCH]* + H*", "rev-vdW-DF2": [-0.46, 0.34, 10.3, 10.8, 11.2], "r²SCAN+rVV10": [-0.56, 0.31, 10.7, 11.1, 11.4], "optB88-vdW": [-0.39, 0.43, 9.4, 10.1, 10.5], "RPBE": [-0.27, 0.48, 8.9, 9.7, 10.2], "bonds_at_the_saddle": "C–H 1.42 Å", "log10_prefactor": 13.8}, {"step": "(EtCp)* + O* → cyclo[C(CHCH3)CHCHCHCH]* + OH*", "rev-vdW-DF2": [-0.17, 1.08, 2.7, 4.5, 5.8], "r²SCAN+rVV10": [-0.27, 1.16, 1.8, 3.8, 5.2], "optB88-vdW": [-0.14, 1.08, 2.7, 4.5, 5.8], "RPBE": [0.03, 1.02, 3.3, 5.0, 6.2], "bonds_at_the_saddle": "C–H 1.44 Å, H–O 1.14 Å", "log10_prefactor": 14.0}], "cod*": [{"step": "cod* → cyclo[CH2CH2CHCHCH2CHCHCH]* + H*", "rev-vdW-DF2": [-0.63, 0.23, 11.5, 11.7, 11.9], "r²SCAN+rVV10": [-0.7, 0.22, 11.5, 11.7, 11.9], "optB88-vdW": [-0.54, 0.31, 10.6, 11.0, 11.3], "RPBE": [-0.46, 0.35, 10.1, 10.6, 11.0], "bonds_at_the_saddle": "C–H 1.33 Å", "log10_prefactor": 13.7}, {"step": "cod* + O* → cyclo[CH2CH2CHCHCH2CHCHCH]* + OH*", "rev-vdW-DF2": [-0.34, 1.02, 3.6, 5.3, 6.5], "r²SCAN+rVV10": [-0.41, 1.09, 2.9, 4.7, 6.0], "optB88-vdW": [-0.29, 1.12, 2.6, 4.4, 5.8], "RPBE": [-0.16, 1.18, 1.9, 3.9, 5.3], "bonds_at_the_saddle": "C–H 1.42 Å, H–O 1.44 Å", "log10_prefactor": 14.3}, {"step": "cod* → cod(g)", "rev-vdW-DF2": [2.06, 2.06, -3.5, 0.4, 3.1], "r²SCAN+rVV10": [2.57, 2.57, -9.0, -4.1, -0.8], "optB88-vdW": [1.95, 1.95, -2.3, 1.3, 3.9], "RPBE": [-0.06, 0.0, 13.0, 13.1, 13.1], "log10_prefactor": 18.5}]}, "the_precursor_alone": {"about": "One dose and purge of the precursor on the clean face at 400 °C, in rev-vdW-DF2's simulation.", "gases_given_off_less_taken_up_per_nm2": {"H2(g)": 8.6, "Rh(EtCp)(cod)(g)": -1.2}, "left_on_each_nm2": {"CCHCHC(C)CHC*": 1.5, "CCHCHCHC*": 0.98, "CCHCHC*": 0.88}, "one_of_its_routes": "Rh(EtCp)(cod)(g) → Rh(s) + CCHCHC(C)CHC* + 2 CCHCHC* + 7 H2(g)", "steps": [{"step": "Rh(EtCp)(cod)(g) → Rh(EtCp)(cod)*", "values": "as above"}, {"step": "Rh(EtCp)(cod)* → Rh(cyclo[C(CHCH3)CHCHCHCH])(cod)* + H*", "values": "as above"}, {"step": "Rh(cyclo[C(CHCH3)CHCHCHCH])(cod)* → Rh(cod)* + cyclo[C(CHCH3)CHCHCHCH]*", "values": "as above"}, {"step": "Rh(cod)* → Rh(cyclo[CH2CH2CHCHCH2CHCHCH])* + H*", "values": "as above"}, {"step": "Rh(cyclo[CH2CH2CHCHCH2CHCHCH])* → Rh* + cyclo[CH2CH2CHCHCH2CHCHCH]*", "values": "as above"}, {"step": "cyclo[CH2CH2CHCHCH2CHCHCH]* → cyclo[CH2CHCHCHCH2CHCHCH]* + H*", "values": "as above"}, {"step": "cyclo[CH2CHCHCHCH2CHCHCH]* → cyclo[CCHCH2CHCHCHCH2CH]* + H*", "values": "as above"}, {"step": "cyclo[CCHCH2CHCHCHCH2CH]* → cyclo[CCCH2CHCHCHCH2CH]* + H*", "values": "as above"}, {"step": "cyclo[CCCH2CHCHCHCH2CH]* → cyclo[CCCH2CHCHCCH2CH]* + H*", "values": "as above"}, {"step": "cyclo[CCCH2CHCHCCH2CH]* → cyclo[CCCH2CHCHCCHCH]* + H*", "values": "as above"}, {"step": "cyclo[CCCH2CHCHCCHCH]* → cyclo[CCCHCHCCHCHCH]* + H*", "values": "as above"}, {"step": "cyclo[CCCHCHCCHCHCH]* → CCHCHCHCCHCHC*", "values": "as above"}, {"step": "cyclo[C(CHCH3)CHCHCHCH]* → cyclo[C(CHCH2)CHCHCHCH]* + H*", "values": "as above"}, {"step": "cyclo[C(CHCH2)CHCHCHCH]* → cyclo[C(CHCH)CHCHCHCH]* + H*", "values": "as above"}, {"step": "cyclo[C(CHCH)CHCHCHCH]* → cyclo[C(CHC)CHCHCHCH]* + H*", "values": "as above"}, {"step": "CCHCHCHCCHCHC* → CHCHCHC* + CCHCHC*", "values": "as above"}, {"step": "cyclo[C(CHC)CHCHCHCH]* → CHCHCHC(CH)CHC*", "rev-vdW-DF2": [0.55, 1.17, 0.9, 3.0, 4.5], "r²SCAN+rVV10": [0.51, 1.19, 0.7, 2.8, 4.3], "optB88-vdW": [0.66, 1.26, -0.1, 2.2, 3.8], "RPBE": [0.67, 1.26, -0.1, 2.2, 3.8], "bonds_at_the_saddle": "C–C 1.99 Å", "log10_prefactor": 13.3}, {"step": "CHCHCHC(CH)CHC* → CCHCHC(CH)CHC* + H*", "rev-vdW-DF2": [-0.14, 0.44, 9.7, 10.4, 10.8], "r²SCAN+rVV10": [-0.21, 0.41, 10.0, 10.6, 11.0], "optB88-vdW": [-0.07, 0.51, 9.0, 9.8, 10.3], "RPBE": [-0.1, 0.49, 9.2, 9.9, 10.5], "bonds_at_the_saddle": "C–H 1.59 Å", "log10_prefactor": 14.2}, {"step": "CCHCHC(CH)CHC* → CCHCHC(C)CHC* + H*", "rev-vdW-DF2": [-0.15, 0.42, 10.3, 10.9, 11.3], "r²SCAN+rVV10": [-0.17, 0.44, 10.0, 10.7, 11.1], "optB88-vdW": [-0.15, 0.42, 10.2, 10.8, 11.3], "RPBE": [-0.29, 0.3, 11.5, 11.9, 12.2], "bonds_at_the_saddle": "C–H 1.59 Å", "log10_prefactor": 14.6}, {"step": "CHCHCHC* → CCHCHC* + H*", "values": "as above"}, {"step": "2 H* → H2*, with no saddle by assumption", "times": "7", "note": "Many starts of H2* fell apart as they relaxed on the learned potential PET-MAD, so the simulation lets it split and rejoin with no saddle, beside any path that has one. DFT didn't test that.", "reaction_energy_eV": {"rev-vdW-DF2": 0.57, "r²SCAN+rVV10": 0.62, "optB88-vdW": 0.53, "RPBE": 0.53}}, {"step": "H2* → H2(g)", "times": "7", "rev-vdW-DF2": [0.47, 0.47, 9.4, 10.2, 10.7], "r²SCAN+rVV10": [0.65, 0.65, 7.4, 8.6, 9.3], "optB88-vdW": [0.39, 0.39, 10.3, 10.9, 11.3], "RPBE": [0.22, 0.22, 12.0, 12.3, 12.6], "log10_prefactor": 14.3}, {"step": "Rh* → Rh(s)", "values": "as above"}]}, "by_thermodynamics": {"about": "Each reactant's most favourable overall reaction by itself or with the film, whatever its rate, among the calculated solids and this network's gases, by rev-vdW-DF2's free energy at 300 °C.", "Rh(EtCp)(cod)": {"reaction": "Rh(EtCp)(cod)(g) → Rh(s) + 39/4 C(s) + 21/4 CH4(g)", "electronic energy, and free energy at 200, 300 and 400 °C with each gas at 1 bar, in eV": {"rev-vdW-DF2": [-5.4, -8.44, -9.0, -9.54], "r²SCAN+rVV10": [-5.55, -8.59, -9.15, -9.69], "optB88-vdW": [-5.59, -8.63, -9.19, -9.73], "RPBE": [-4.87, -7.9, -8.46, -9.0]}, "agreement": "The functionals agree on the sign at 300 °C, where they differ by up to 0.73 eV, or 8% of its mean size."}, "O2": {"reaction": "Rh(s) + O2(g) → RhO2(s)", "electronic energy, and free energy at 200, 300 and 400 °C with each gas at 1 bar, in eV": {"rev-vdW-DF2": [-2.83, -1.84, -1.65, -1.45], "r²SCAN+rVV10": [-3.03, -2.04, -1.85, -1.66], "optB88-vdW": [-3.05, -2.07, -1.87, -1.68], "RPBE": [-1.83, -0.85, -0.65, -0.46]}, "agreement": "The functionals agree on the sign at 300 °C, where they differ by up to 1.22 eV, or 81% of its mean size."}, "NH3": {"reaction": "NH3(g) → 3/2 H2(g) + 1/2 N2(g)", "electronic energy, and free energy at 200, 300 and 400 °C with each gas at 1 bar, in eV": {"rev-vdW-DF2": [0.84, -0.01, -0.12, -0.24], "r²SCAN+rVV10": [0.99, 0.14, 0.03, -0.09], "optB88-vdW": [0.77, -0.08, -0.19, -0.31], "RPBE": [0.8, -0.05, -0.16, -0.28]}, "agreement": "The functionals disagree on the sign at 300 °C, where they differ by up to 0.22 eV, or 176% of its mean size."}}, "decomposition_in_the_gas": {"method": "Single points in Gaussian bases in our DFT code, on PBE0-D3(BJ) structures, for the single steps that a search with the learned potential OrbMol-v2 found likeliest. Saddles have transition-state theory's rates, and bonds that break without one a ceiling, from rejoining at every collision. The rates are for 10 Pa of the vapour in 100 Pa of N2, and are forward ones alone, so less is lost where the products rejoin. Surfaces, chains and routes of several steps aren't counted, and can be far faster. Against 5 measured rates of silanes' and aluminium alkyls' eliminations at high pressure, the rates were off by a mean factor of 18.1 in ωB97M-V, 19.8 in PBE0-D3(BJ) and 86.0 in r²SCAN-D4. As free-energy barriers, in ωB97M-V, 8 differences between them of over 0.2 eV (0.68 on average) were 29% off, and 100% had the right sign. So ωB97M-V missed our pass mark (tenfold, with differences under 50% off and 85% right in sign). No transition metal's rate was checked, nor the slowing at low pressure. These rates aren't in the simulation.", "Rh(EtCp)(cod)": {"fastest_at_400_°C": "Rh(EtCp)(cod) → Rh(EtCp) + cod", "doubts": ["A cyclic diene can pass its hydrogens to the metal and on to another ligand, or lose them as H2, in several steps, which the total lacks.", "Some of these results are doubtful; see the notes after them."], "log10 of a ceiling on the calculated channels' forward rate per second at 200, 300 and 400 °C": {"ωB97M-V": [-15.5, -9.0, -4.5], "PBE0-D3(BJ)": [-16.2, -10.0, -5.5], "r²SCAN-D4": [-12.9, -7.2, -3.3], "ωB97M(2)": [-18.1, -11.7, -7.0]}, "notes_on_the_results": {"doubts": ["The fastest channel, Rh(EtCp)(cod) → Rh(EtCp) + cod, needs a change of spin, so its real rate may be lower by many powers of ten.", "ωB97M-V's energy of Rh(EtCp)(cod) → Rh(EtCp) + cod is 54 kJ/mol below CCSD(T)'s 402 (both electronic), so the main value is unsure."]}}, "O2": {"fastest_at_400_°C": "O2 → 2 O", "log10 of a ceiling on the calculated channels' forward rate per second at 200, 300 and 400 °C": {"ωB97M-V": [-48.3, -38.7, -32.0], "PBE0-D3(BJ)": [-49.1, -39.4, -32.5], "r²SCAN-D4": [-51.4, -41.2, -34.1], "ωB97M(2)": [-47.9, -38.4, -31.7], "CCSD(T)": [-45.8, -36.6, -30.2]}}, "NH3": {"fastest_at_400_°C": "NH3 → NH2 + H", "log10 of a ceiling on the calculated channels' forward rate per second at 200, 300 and 400 °C": {"ωB97M-V": [-38.2, -29.6, -23.6], "PBE0-D3(BJ)": [-36.8, -28.6, -22.7], "r²SCAN-D4": [-36.3, -28.1, -22.3], "ωB97M(2)": [-38.4, -29.8, -23.8], "CCSD(T)": [-37.9, -29.4, -23.5]}}}}, "simulated_growth": {"about": "Simulated every 25 °C. Growth is the metal's atoms a nm² in the last cycle, and counts from 0.15. It's unlimited, as in chemical vapour deposition, if it's over 30 or if a dose of the precursor by itself still deposits over a quarter as much after 200 to 1,900 s of it, on the shared steps, which lack any traps or routes that this cycle's add. That deposit may then still be changing, by tenfold or more. What one reactant deposits otherwise is named at about that share, and etching is a net loss of the metal. Such rates assume an endless supply of gas. Self-limited growth needn't be saturated, since the cycle may clear the residues that stop a reactant by itself. A window is where growth is self-limited, the metal's share of the deposit is within 9 at.% of the film's, the precursor doesn't go on depositing with its residues, and no foreign solid is named. One is named only if it's favoured at the end of every dose (in unlimited growth, of the precursor's), among the elements and the incomplete set of compounds, nearly all binary, that were calculated. The face also has to hold over one atom a nm² of each of its foreign elements, even if only in whole ligands, so a solid may be favoured within a window too. Of several, the one that gains most for each of its atoms is named, though another may be more stable. Where the cycles swing, and no solid passes that test in all of them, one that passes it in over half of them is named. All four functionals put every checked deposition from a halide, a carbonyl or RuO4 too far uphill, by about half of its enthalpy's mean size, so a lack of growth, or etching, may be false even where they agree.", "doubt": "Its outcome depends on steps whose tops weren't found. The precursor's carbon has no sink in the model's main runs, so any that stays shuts the face, and limits the growth by assumption. A lack of deposition by the precursor alone, or a window's upper end, is therefore no sign that it's stable. In the other limit, if its carbon can also become graphite with no barrier, which may be too easy, the precursor alone first goes on depositing at 325 °C in rev-vdW-DF2. Only bare C atoms and chains become graphite, so any other fragments can jam the face, and delay that by over 100 K. RhO2 leaves as fast as its vapour pressure in the model allows at 350 to 400 °C in RPBE. That rate is an upper bound, and the pressure can be several powers of ten off, so any etching, onset or end of growth there is unsure. Up to 400 °C the film is etched as RhO2 in only some functionals (375 to 400 °C in RPBE), so that may be their error. At 375 °C that gas's vapour pressure is about 1e-17 Pa in rev-vdW-DF2, 1e-23 Pa in r²SCAN+rVV10, 1e-18 Pa in optB88-vdW and 1e-5 Pa in RPBE.", "rev-vdW-DF2": {"outcomes": {"50 to 125 °C": "no growth of Rh, with solid C favoured", "150 °C": "no growth of Rh, with solid RhO2 favoured", "175 °C": "self-limited growth, with solid C favoured", "200 to 650 °C": "self-limited growth"}, "°C": [100, 150, 200, 250, 300, 350, 400], "Rh in a cycle": [0, 0, 1.4, 1.4, 1.3, 1.4, 1.3], "Rh from the precursor alone, with no sink for its carbon": [0, 0, 0, 0, 0, 0, 0], "Rh from the precursor alone, if its residues can form solids, and its carbon graphite, with no barrier": [0, 0, 0, 0.0077, 0, 1.5, 2.5], "C left in broken ligands by its first dose": [17, 21, 21, 20, 20, 19, 19], "at_150_°C_where_the_cycles_give_no_growth": {"left_on_each_nm2": {"O*": 14, "RhO(cod)*": 2.4}}}, "r²SCAN+rVV10": {"outcomes": {"50 to 175 °C": "no growth of Rh, with solid C favoured", "200 °C": "self-limited growth, with solid C favoured", "225 to 650 °C": "self-limited growth"}, "°C": [100, 150, 200, 250, 300, 350, 400], "Rh in a cycle": [0, 0, 0.6, 1.4, 1.4, 1.3, 1.4], "Rh from the precursor alone, with no sink for its carbon": [0, 0, 0, 0, 0, 0, 0], "Rh from the precursor alone, if its residues can form solids, and its carbon graphite, with no barrier": [0, 0, 0, 0, 0, 1.1, 2.0], "C left in broken ligands by its first dose": [17, 22, 22, 21, 20, 20, 19], "at_175_°C_where_the_cycles_give_no_growth": {"left_on_each_nm2": {"O*": 14, "CCHC*": 4.0, "CCHCHC(C)CHC*": 0.52, "CHCCH*": 0.12}}}, "optB88-vdW": {"outcomes": {"50 to 125 °C": "no growth of Rh, with solid C favoured", "150 to 200 °C": "no growth of Rh, with solid RhO2 favoured", "225 to 650 °C": "self-limited growth"}, "°C": [100, 150, 200, 250, 300, 350, 400], "Rh in a cycle": [0, 0, 0, 1.4, 1.4, 1.5, 1.3], "Rh from the precursor alone, with no sink for its carbon": [0.017, 0, 0, 0, 0, 0, 0], "Rh from the precursor alone, if its residues can form solids, and its carbon graphite, with no barrier": [0.017, 0, 0, 0, 0, 1.3, 2.7], "C left in broken ligands by its first dose": [17, 19, 21, 20, 20, 19, 19], "at_200_°C_where_the_cycles_give_no_growth": {"left_on_each_nm2": {"O*": 14, "RhO(cod)*": 2.4, "CCHC*": 0.081}}}, "RPBE": {"outcomes": {"50 to 300 °C": "no growth of Rh, with solid RhO2 favoured", "325 to 350 °C": "no growth of Rh", "375 to 650 °C": "etching"}, "°C": [100, 150, 200, 250, 300, 350, 400], "Rh in a cycle": [0, 0, 0, 0, 0, -0.074, -1.5], "Rh from the precursor alone, with no sink for its carbon": [0, 0, 0, 0, 0, 0, 0], "Rh from the precursor alone, if its residues can form solids, and its carbon graphite, with no barrier": [0, 0, 0, 0, 0, 0, 0], "C left in broken ligands by its first dose": [0, 0, 0, 0, 0, 0, 0], "at_350_°C_where_the_cycles_give_no_growth": {"left_on_each_nm2": {"O*": 8.0}}}, "rev-vdW-DF2, if every adsorbate crowds every other": {"50 °C": "no growth of Rh, with solid C favoured", "75 °C": "no growth of Rh, with solid RhO2 favoured", "100 to 300 °C": "no growth of Rh, with solid C favoured", "325 °C": "no growth of Rh, with solid RhO2 favoured", "350 to 650 °C": "self-limited growth"}}, "one_simulated_cycle": {"about": "Cycle 3 of rev-vdW-DF2's simulation at 300 °C, on each nm². Only the largest amounts are given.", "doses": [{"dose": "Rh(EtCp)(cod)", "gases_given_off_less_taken_up": {"H2O(g)": 5.1, "H2(g)": 4.7, "CO2(g)": 2.0, "Rh(EtCp)(cod)(g)": -1.3, "CO(g)": 0.58}, "left_after_its_purge": {"O*": 3.7, "CCHCHC*": 1.4, "CCHC*": 1.0, "CCHCHCHC*": 0.88, "CCHCHCHCCHC*": 0.32, "CCHCCHC*": 0.19}}, {"dose": "O2", "gases_given_off_less_taken_up": {"O2(g)": -24, "CO2(g)": 18, "H2O(g)": 3.8, "H2(g)": 0.53}, "left_after_its_purge": {"O*": 14}}, {"dose": "NH3", "gases_given_off_less_taken_up": {"O2(g)": 0.11}, "left_after_its_purge": {"O*": 13}}]}, "simulated_window_up_to_400_°C": {"rev-vdW-DF2": "200 to 400 °C", "r²SCAN+rVV10": "225 to 400 °C", "optB88-vdW": "225 to 400 °C", "RPBE": "none", "agreement": "The functionals disagree on whether there is one.", "rev-vdW-DF2, if every adsorbate crowds every other": "350 to 400 °C", "rev-vdW-DF2, if the steps whose tops weren't found have no barrier": "175 to 400 °C", "what the precursor's own deposition leaves of each window if its carbon can also become graphite with no barrier": {"rev-vdW-DF2": "200 to 300 °C", "r²SCAN+rVV10": "225 to 325 °C", "optB88-vdW": "225 to 325 °C"}, "caveat": "Within rev-vdW-DF2's window, a long dose of the precursor by itself favours solid C. It might go on decomposing on that solid, which the model can't show, so a real window may end far lower.", "solids_within_a_cycle": "At 300 °C rev-vdW-DF2 favours solid C after Rh(EtCp)(cod), by 0.74 eV an atom; and RhO2 after O2, by 0.40 eV an atom; and RhO2 after NH3, by 0.39 eV an atom. The model keeps such atoms on top, for another dose to remove, so a real film may be less pure, or that solid.", "self-limited growth, without the window's other conditions": {"rev-vdW-DF2": "175 to 400 °C", "r²SCAN+rVV10": "200 to 400 °C", "optB88-vdW": "225 to 400 °C", "RPBE": "none"}}}